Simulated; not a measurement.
{"material": "amorphous Fe₆₇B₂₀Hf₁₃", "nominal_atomic_percent": {"B": 20.0, "Fe": 67.0, "Hf": 13.0}, "how_its_cells_were_made": "The learned potential PET-OMat-S 1.0 cooled 4 melts of about 100 atoms (starting temperature 3400 to 4000 K) at 94 to 110 K/ps, with its pressure corrected to DFT's, to 45% of their starting temperature, and then to 300 K in a few ps. VASP, in r²SCAN at one k-point, with collinear spin from a ferromagnetic start, then relaxed each glass's atoms and volume at 0 K. So fast a quench leaves more disorder than a real glass has, and the composition may really crystallise or unmix.", "cell": "Number 4 of 4. One cell's values scatter about the glass's.", "atoms_in_the_cell": {"B": 20, "Fe": 67, "Hf": 13}, "structure": {"method": "A learned potential's quench, relaxed in r²SCAN by VASP.", "cubic_cell_side_angstrom": 10.556, "positions_angstrom": {"B": [[0.19, 4.16, 2.95], [1.12, 9.79, 6.67], [1.95, 7.28, 10.49], [9.72, 3.4, 1.74], [0.72, 8.16, 7.08], [3.46, 1.13, 9.39], [3.65, 10.24, 3.86], [8.6, 0.74, 6.52], [3.3, 2.34, 8.09], [0.15, 0.81, 9.11], [3.06, 1.95, 6.33], [2.84, 4.1, 3.18], [9.69, 4.12, 8.95], [7.65, 7.09, 6.67], [9.57, 2.85, 3.44], [0.62, 10.36, 4.9], [7.53, 5.74, 5.58], [7.62, 6.95, 1.62], [9.18, 8.41, 9.6], [5.48, 9.09, 0.56]], "Fe": [[3.63, 3.63, 4.96], [5.9, 2.74, 0.99], [8.08, 3.77, 0.44], [8.84, 7.38, 4.96], [8.87, 10.22, 8.55], [7.53, 3.62, 8.7], [9.61, 4.93, 4.52], [2.71, 8.65, 7.33], [6.34, 5.33, 1.45], [8.03, 8.49, 2.97], [7.59, 8.54, 0.38], [6.6, 1.16, 5.46], [0.29, 6.45, 5.95], [4.39, 5.9, 3.42], [4.01, 9.71, 1.88], [3.38, 8.1, 3.51], [9.31, 2.15, 8.14], [5.35, 2.4, 9.1], [5.67, 7.28, 10.06], [8.4, 1.76, 1.79], [1.71, 8.85, 1.26], [0.36, 1.59, 2.19], [5.04, 3.01, 6.8], [5.87, 7.32, 4.93], [5.76, 4.71, 5.2], [1.65, 10.34, 3.1], [6.33, 1.57, 3.15], [2.41, 5.23, 10.41], [5.8, 7.81, 2.26], [7.72, 3.71, 2.91], [6.27, 9.92, 9.31], [3.59, 6.71, 8.95], [4.87, 0.67, 0.24], [7.04, 1.34, 7.76], [10.4, 7.41, 0.49], [8.8, 5.44, 7.21], [2.1, 3.73, 6.78], [7.33, 7.99, 8.52], [10.51, 4.75, 0.27], [1.19, 3.0, 9.0], [9.41, 7.72, 7.66], [0.09, 1.05, 6.62], [3.83, 7.1, 1.06], [1.96, 0.59, 8.07], [10.02, 2.27, 10.49], [6.81, 10.4, 1.6], [7.56, 1.28, 10.12], [5.05, 8.17, 7.69], [3.37, 2.91, 10.39], [1.58, 5.03, 4.64], [4.26, 9.04, 5.52], [5.27, 4.81, 10.03], [4.44, 1.39, 4.79], [1.67, 0.81, 0.18], [2.52, 0.12, 5.53], [3.56, 4.41, 8.39], [9.17, 5.65, 2.09], [10.51, 8.57, 3.31], [7.26, 6.02, 3.52], [5.75, 9.77, 3.77], [3.91, 4.52, 1.47], [9.79, 9.35, 6.01], [10.39, 3.84, 6.78], [0.59, 9.19, 9.0], [1.57, 3.45, 1.43], [5.28, 3.67, 3.24], [1.54, 8.33, 5.09]], "Hf": [[4.59, 0.33, 7.4], [6.02, 5.6, 7.62], [3.41, 9.24, 9.78], [9.71, 10.11, 0.84], [3.39, 6.32, 6.09], [8.91, 0.42, 4.0], [3.47, 1.78, 2.35], [1.14, 2.36, 4.58], [8.32, 6.06, 9.88], [0.9, 6.0, 8.48], [1.55, 6.23, 2.32], [8.04, 3.15, 5.68], [7.12, 9.38, 6.27]]}}, "density": {"method": "The volume that VASP's r²SCAN gave after the learned potential's quench.", "known_error": "Against 31 measured amorphous metals it was 3% high on average, and its root-mean-square error in a change was 9%.", "g_per_cm3": 8.86}}